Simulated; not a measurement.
{"formula": "KPuO2(CO3)", "space_group": "P6_3/mmc", "property": "phonon spectrum", "method": {"name": "harmonic phonons by finite displacements in r²SCAN", "program": "The DFT code for the forces and phonopy 4.13 for the interpolation, with our own scripts for the force constants and sums", "known_error": "In our tests of r²SCAN on magnetic insulators, mostly with a U, the highest optical frequency at Γ, without any longitudinal shift, was typically 1% from the measured one and at worst 35% (17 crystals), and the entropy, which lacks the spins' part, up to 22% too low (4)."}, "notes": ["The force constants are from frozen waves at 6 distinct wavevectors, on a superlattice that is at least 10 Å across.", "Its magnetic state has less symmetry than its space group, as has any distortion that comes with it, which can split modes, and where it makes two kinds of one named point, the softer is listed.", "The LO–TO splitting is from Born charges and ε∞ found by perturbation theory with PBEsol+U, on the crystal as relaxed in PBEsol+U, with a U of 4 eV on Pu, so the longitudinal modes and the highest frequency are less sure than the rest.", "The optical frequencies at Γ are without the shift of the longitudinal modes.", "The sums over the modes are given whether or not the crystal survives to each temperature, and leave out anharmonicity, thermal expansion and the spins' part.", "An instability between the calculated wavevectors could be missed, as could a weak one to a uniform strain.", "The Debye temperature is that of a Debye spectrum with the same mean frequency, and can lie far from the usual one, which rests on the sound waves.", "The dispersion's lines are in the reciprocal axes of the conventional cell, and run from Γ up to the wave that doubles the primitive cell. A point with * is interpolated, which is least sure for the lowest branches, and can make a real mode imaginary. At ζ = 0 the longitudinal modes have their shift for that direction. The moments make some equivalent directions unlike. Each line is only one of those, and its indices don't say which.", "The vibrations are calculated without spin–orbit coupling, which can shift them with such heavy atoms.", "We haven't tested the vibrations of any compound of Np, Pu, Am or Cm against measurement.", "The remaining notes are on the crystal's structure and ground state.", "A partly filled 5f shell has several states in r²SCAN, and a calculation can end in one that is up to 0.1 eV per atom above the lowest, with another gap and another ranking of the magnetic orders.", "r²SCAN puts the filled 5f levels of plutonium too high and the empty ones too low, so the real gap may be much wider than r²SCAN's, as it was by 1.5 to 2 eV in our tests of three dioxides.", "With spin–orbit coupling a gap in r²SCAN is usually too narrow, so it needn't be nearer the real one than the gap without.", "r²SCAN can choose the wrong magnetic order, or give one to a crystal that really has none."], "caution": "The crystal's structure or ground state is in some doubt; see the notes after the results.", "structure": {"cell": {"a": 5.093, "c": 9.94}, "sites": [["K", "2a", 0, 0, 0], ["Pu", "2c", "1/3", "2/3", 0.25], ["C", "2d", "1/3", "2/3", 0.75], ["O", "4f", "1/3", "2/3", 0.0692], ["O", "6h", 0.8122, 0.6244, 0.25]], "relaxed_in": "r²SCAN", "starting_structure": "a measured one from the Crystallography Open Database"}, "values": {"has_imaginary_modes": false, "highest_frequency_cm-1": 1537, "optical_frequencies_at_gamma_cm-1": [48, 48, 51, 96, 96, 102, 102, 124, 145, 160, 164, 175, 175, 189, 189, 198, 198, 214, 214, 228, 228, 228, 228, 275, 275, 286, 286, 301, 301, 714, 714, 714, 714, 774, 786, 808, 822, 833, 892, 1087, 1087, 1480, 1480, 1481, 1481], "highest_longitudinal_frequency_at_gamma_cm-1": 1537, "frequencies_at_zone_boundary_cm-1": {"A": [31, 31, 31, 31, 36, 36, 100, 100, 100, 100, 146, 146, 163, 163, 186, 186, 186, 186, 201, 201, 202, 202, 228, 228, 228, 228, 275, 275, 294, 294, 294, 294, 714, 714, 714, 714, 779, 779, 829, 829, 896, 896, 1087, 1087, 1480, 1480, 1481, 1481], "M": [49, 64, 73, 75, 80, 86, 97, 98, 102, 109, 119, 119, 120, 137, 141, 149, 183, 185, 222, 226, 226, 233, 244, 260, 283, 283, 284, 298, 299, 308, 309, 309, 716, 716, 719, 723, 774, 775, 818, 819, 841, 856, 1079, 1079, 1472, 1473, 1518, 1533], "L": [59, 59, 73, 73, 83, 83, 100, 100, 103, 103, 116, 116, 132, 132, 146, 146, 185, 185, 226, 226, 231, 231, 245, 245, 286, 286, 293, 293, 301, 301, 308, 308, 716, 716, 719, 719, 774, 774, 831, 831, 841, 841, 1079, 1079, 1472, 1472, 1525, 1525]}, "dispersion_cm-1": {"(ζ, 0, 0)": {"ζ = 0": [0, 0, 0, 48, 48, 51, 96, 96, 103, 117, 124, 145, 160, 164, 175, 175, 189, 189, 198, 198, 214, 214, 228, 228, 228, 251, 275, 275, 286, 301, 301, 329, 714, 714, 714, 723, 774, 786, 808, 822, 833, 892, 1087, 1087, 1480, 1481, 1481, 1537], "ζ = 1/4*": [38, 42, 48, 66, 87, 88, 96, 104, 104, 115, 118, 122, 124, 137, 154, 165, 182, 191, 213, 219, 224, 225, 234, 241, 259, 264, 282, 292, 295, 300, 302, 321, 714, 714, 716, 726, 772, 779, 813, 821, 835, 875, 1082, 1083, 1476, 1477, 1502, 1536], "ζ = 1/2": [49, 64, 73, 75, 80, 86, 97, 98, 102, 109, 119, 119, 120, 137, 141, 149, 183, 185, 222, 226, 226, 233, 244, 260, 283, 283, 284, 298, 299, 308, 309, 309, 716, 716, 719, 723, 774, 775, 818, 819, 841, 856, 1079, 1079, 1472, 1473, 1518, 1533]}, "(ζ, ζ, 0)": {"ζ = 0": [0, 0, 0, 48, 48, 51, 96, 96, 103, 117, 124, 145, 160, 164, 175, 175, 189, 189, 198, 198, 214, 214, 228, 228, 228, 251, 275, 275, 286, 301, 301, 329, 714, 714, 714, 723, 774, 786, 808, 822, 833, 892, 1087, 1087, 1480, 1481, 1481, 1537], "ζ = 1/3*": [60, 60, 85, 85, 88, 96, 96, 104, 104, 105, 111, 122, 122, 123, 129, 131, 202, 202, 218, 218, 239, 253, 253, 262, 264, 273, 287, 297, 297, 307, 312, 312, 719, 719, 719, 722, 773, 773, 819, 819, 848, 848, 1078, 1078, 1488, 1488, 1504, 1516], "ζ = 1/2": [49, 64, 73, 75, 80, 86, 97, 98, 102, 109, 119, 119, 120, 137, 141, 149, 183, 185, 222, 226, 226, 233, 244, 260, 283, 283, 284, 298, 299, 308, 309, 309, 716, 716, 719, 723, 774, 775, 818, 819, 841, 856, 1079, 1079, 1472, 1473, 1518, 1533]}, "(0, 0, ζ)": {"ζ = 0": [0, 0, 0, 48, 48, 51, 96, 96, 103, 103, 145, 148, 162, 164, 175, 175, 189, 189, 198, 198, 214, 214, 228, 228, 228, 228, 275, 275, 286, 286, 301, 301, 714, 714, 714, 714, 774, 786, 822, 833, 892, 896, 1087, 1087, 1480, 1480, 1481, 1481], "ζ = 1/4*": [16, 16, 19, 43, 43, 47, 97, 97, 102, 102, 145, 147, 163, 164, 179, 179, 188, 188, 198, 199, 209, 209, 228, 228, 228, 228, 275, 275, 289, 289, 299, 299, 714, 714, 714, 714, 775, 784, 824, 832, 893, 896, 1087, 1087, 1480, 1480, 1481, 1481], "ζ = 1/2": [31, 31, 31, 31, 36, 36, 100, 100, 100, 100, 146, 146, 163, 163, 186, 186, 186, 186, 201, 201, 202, 202, 228, 228, 228, 228, 275, 275, 294, 294, 294, 294, 714, 714, 714, 714, 779, 779, 829, 829, 896, 896, 1087, 1087, 1480, 1480, 1481, 1481]}}, "density_of_states": {"bin_width_cm-1": 100, "percent_of_modes": [15, 23, 23, 6, 0, 0, 0, 12, 8, 0, 4, 0, 0, 0, 5, 4]}, "mean_frequency_cm-1": 451, "mean_frequency_by_element_cm-1": {"K": 110, "Pu": 136, "C": 1017, "O": 468}, "debye_temperature_of_the_mean_frequency_K": 864, "widest_gap_cm-1": 385, "branch_groups": [{"branches": 32, "range_cm-1": [0, 329], "kinetic_energy_percent": {"O": 59, "K": 19, "Pu": 18}}, {"branches": 4, "range_cm-1": [712, 726], "kinetic_energy_percent": {"O": 94}}, {"branches": 2, "range_cm-1": [770, 786], "kinetic_energy_percent": {"O": 99}}, {"branches": 4, "range_cm-1": [808, 896], "kinetic_energy_percent": {"O": 56, "C": 38}}, {"branches": 2, "range_cm-1": [1078, 1087], "kinetic_energy_percent": {"O": 100}}, {"branches": 4, "range_cm-1": [1472, 1537], "kinetic_energy_percent": {"C": 73, "O": 27}}], "zero_point_energy_meV_per_atom": 83.8, "vibrational_free_energy_meV_per_atom": {"50 K": 83, "100 K": 81, "200 K": 68, "298 K": 48, "600 K": -46, "1000 K": -223}, "vibrational_entropy_J_per_K_mol_atoms": {"50 K": 2.6, "100 K": 7.6, "200 K": 16.3, "298 K": 22.8, "600 K": 36.5, "1000 K": 48.1}, "isochoric_heat_capacity_J_per_K_mol_atoms": {"50 K": 4.8, "100 K": 10.0, "200 K": 14.9, "298 K": 17.5, "600 K": 21.6, "1000 K": 23.5}, "isochoric_specific_heat_at_298_K_J_per_g_K": 0.373, "mean_on_site_force_constant_N_per_m": {"K": 30, "Pu": 651, "C": 921, "O": 329}, "rms_displacement_along_one_axis_at_298_K_Å": {"K": 0.14, "Pu": 0.083, "C": 0.1, "O": 0.118}, "rms_displacement_along_one_axis_at_0_K_Å": {"K": 0.065, "Pu": 0.03, "C": 0.054, "O": 0.065}, "rms_displacement_by_axis_at_298_K_Å": {"K": {"c": 0.129, "perpendicular to c": 0.145}, "Pu": {"c": 0.104, "perpendicular to c": 0.07}, "C": {"c": 0.137, "perpendicular to c": 0.075}, "O": {"c": 0.142, "perpendicular to c": 0.104}}}, "ground_state": {"method": "r²SCAN", "program": "dft", "energy_above_hull_meV_per_atom": 0, "magnetic_order": "antiferromagnetic"}, "notes_on_the_results": {"notes": ["The zone's boundary is listed only where a wave doubles the cell. The softest mode there has 68% of its kinetic energy on Pu and 21% on O, and moves the atoms mostly perpendicular to c.", "The forces are those of its calculated antiferromagnetic order at 0 K.", "The remaining notes are on the crystal's structure and ground state.", "The ground state's moments on plutonium are the spins alone, without the orbital moments that spin–orbit coupling brings. The real moments on plutonium, and their order, may be quite different, or they may vanish."]}, "run_times": {"this_property": ["r²SCAN single point, 73 runs (spin-polarised): from 39 s (32 atoms, 64 k-points) to 7.6 min (64 atoms, 32 k-points) on 16 vCPUs (AMD EPYC), summing to 4.5 h.", "PBEsol+U single point, 2 runs (32 atoms, 24 k-points, spin-polarised): 23 to 26 s each on 4 vCPUs (AMD EPYC).", "PBEsol+U single point (32 atoms, 90 k-points, spin-polarised): 20 s on 16 vCPUs (AMD EPYC).", "PBEsol+U search for the lowest filling of the orbitals (32 atoms, 8 k-points, spin-polarised, light settings): 21 s on 4 vCPUs (AMD EPYC).", "PBEsol+U relaxation (32 atoms, 24 k-points, spin-polarised, 7 steps): 57 s on 16 vCPUs (AMD EPYC).", "PBEsol+U single point with band energies, 2 runs (32 atoms, 90 k-points, spin-polarised): 32 s (bands at 37 k-points) and 37 s (bands at 59 k-points) on 16 vCPUs (AMD EPYC).", "PBEsol+U DFPT permittivity and Born charges with their ground state (32 atoms, 24 k-points, spin-polarised): 5.2 min on 16 vCPUs (AMD EPYC).", "phonopy, phonon spectrum and thermal properties from given force constants (16 atoms): 6 s on 4 vCPUs (AMD EPYC).", "phonopy, phonon density of states from given force constants (16 atoms): 4 s on 4 vCPUs (AMD EPYC).", "phonopy, phonon dispersion from given force constants (16 atoms): 3 s on 4 vCPUs (AMD EPYC).", "Together these used 74 vCPU-hours."]}}